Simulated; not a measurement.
{"formula": "C14H10O2", "space_group": "P-1", "property": "electric field gradients and quadrupole couplings", "method": {"name": "r²SCAN+rVV10", "program": "dft", "known_error": "In our tests on 74 crystals, 83 quadrupole couplings of various elements lay typically 10% from the measured ones, and within 25% four times in five, though small ones can be far off."}, "notes": ["The gradients are for atoms at rest. Vzz is the tensor's principal value of largest size. A coupling is the size of eQVzz/h, for the isotope's tabulated quadrupole moment Q (Stone, IAEA, INDC(NDS)-0833, 2021). A site's number counts its element's sites in the structure's order.", "Our tests had no ²H. Where water or a CH₃, NH₃ or NH₄ group turns, a measured coupling is an average, and can be far smaller."], "caution": "The crystal's structure or ground state is in some doubt; see the notes after the results.", "values": {"sites": {"C1": {"Vzz_1e21_V_per_m2": 0.89, "asymmetry": 0.33}, "C2": {"Vzz_1e21_V_per_m2": 3.77, "asymmetry": 0.07}, "C3": {"Vzz_1e21_V_per_m2": 4.5, "asymmetry": 0.11}, "C4": {"Vzz_1e21_V_per_m2": 1.83, "asymmetry": 0.33}, "C5": {"Vzz_1e21_V_per_m2": 2.76, "asymmetry": 0.2}, "C6": {"Vzz_1e21_V_per_m2": 4.62, "asymmetry": 0.11}, "C7": {"Vzz_1e21_V_per_m2": 4.01, "asymmetry": 0.04}, "C8": {"Vzz_1e21_V_per_m2": 1.84, "asymmetry": 0.35}, "C9": {"Vzz_1e21_V_per_m2": 3.47, "asymmetry": 0.17}, "C10": {"Vzz_1e21_V_per_m2": 2.55, "asymmetry": 0.03}, "C11": {"Vzz_1e21_V_per_m2": 3.61, "asymmetry": 0.1}, "C12": {"Vzz_1e21_V_per_m2": 3.77, "asymmetry": 0.17}, "C13": {"Vzz_1e21_V_per_m2": 2.61, "asymmetry": 0.23}, "C14": {"Vzz_1e21_V_per_m2": 0.83, "asymmetry": 0.46}, "H1": {"Vzz_1e21_V_per_m2": 2.7, "asymmetry": 0.03, "isotope": "2H", "quadrupole_coupling_size_MHz": 0.187, "highest_NQR_line_MHz": 0.141}, "H2": {"Vzz_1e21_V_per_m2": 2.8, "asymmetry": 0.04, "isotope": "2H", "quadrupole_coupling_size_MHz": 0.193, "highest_NQR_line_MHz": 0.147}, "H3": {"Vzz_1e21_V_per_m2": 2.76, "asymmetry": 0.05, "isotope": "2H", "quadrupole_coupling_size_MHz": 0.191, "highest_NQR_line_MHz": 0.146}, "H4": {"Vzz_1e21_V_per_m2": 2.83, "asymmetry": 0.05, "isotope": "2H", "quadrupole_coupling_size_MHz": 0.195, "highest_NQR_line_MHz": 0.149}, "H5": {"Vzz_1e21_V_per_m2": 2.77, "asymmetry": 0.08, "isotope": "2H", "quadrupole_coupling_size_MHz": 0.192, "highest_NQR_line_MHz": 0.147}, "H6": {"Vzz_1e21_V_per_m2": 2.84, "asymmetry": 0.05, "isotope": "2H", "quadrupole_coupling_size_MHz": 0.196, "highest_NQR_line_MHz": 0.15}, "H7": {"Vzz_1e21_V_per_m2": 2.68, "asymmetry": 0.05, "isotope": "2H", "quadrupole_coupling_size_MHz": 0.185, "highest_NQR_line_MHz": 0.141}, "H8": {"Vzz_1e21_V_per_m2": 2.88, "asymmetry": 0.07, "isotope": "2H", "quadrupole_coupling_size_MHz": 0.199, "highest_NQR_line_MHz": 0.153}, "H9": {"Vzz_1e21_V_per_m2": 2.79, "asymmetry": 0.04, "isotope": "2H", "quadrupole_coupling_size_MHz": 0.193, "highest_NQR_line_MHz": 0.147}, "H10": {"Vzz_1e21_V_per_m2": 2.69, "asymmetry": 0.03, "isotope": "2H", "quadrupole_coupling_size_MHz": 0.186, "highest_NQR_line_MHz": 0.141}, "O1": {"Vzz_1e21_V_per_m2": -17.4, "asymmetry": 0.34, "Vzz_axis": "along c", "isotope": "17O", "quadrupole_coupling_size_MHz": 10.8, "highest_NQR_line_MHz": 3.16}, "O2": {"Vzz_1e21_V_per_m2": -17.6, "asymmetry": 0.35, "Vzz_axis": "at 90° to its shortest bond (to C)", "isotope": "17O", "quadrupole_coupling_size_MHz": 10.9, "highest_NQR_line_MHz": 3.2}}}, "structure": {"cell": {"a": 7.22, "b": 8.796, "c": 9.162, "alpha": 68.99, "beta": 84.75, "gamma": 61.31}, "sites": [["C", "2i", 0.1917, 0.3566, 0.2246], ["C", "2i", 0.2229, 0.1788, 0.3482], ["C", "2i", 0.2315, 0.2585, 0.5949], ["C", "2i", 0.2322, 0.1484, 0.5071], ["C", "2i", 0.2431, 0.0323, 0.3052], ["C", "2i", 0.2453, 0.1387, 0.7743], ["C", "2i", 0.253, 0.9793, 0.6186], ["C", "2i", 0.258, -0.0332, 0.7766], ["C", "2i", 0.2642, 0.867, 0.4137], ["C", "2i", 0.268, 0.8357, 0.5762], ["C", "2i", 0.2731, 0.8097, 0.8974], ["C", "2i", 0.2833, 0.6765, 0.7001], ["C", "2i", 0.2839, 0.6667, 0.8541], ["C", "2i", 0.28, 0.7897, 0.0659], ["H", "2i", 0.0417, 0.4731, 0.2317], ["H", "2i", 0.148, 0.91, 0.0848], ["H", "2i", 0.1912, 0.3497, 0.1081], ["H", "2i", 0.2733, 0.6651, 0.1417], ["H", "2i", 0.2398, 0.055, 0.1808], ["H", "2i", 0.2789, 0.7585, 0.3756], ["H", "2i", 0.2911, 0.5628, 0.6736], ["H", "2i", 0.294, 0.5436, 0.9467], ["H", "2i", 0.3176, 0.3858, 0.241], ["H", "2i", 0.4257, 0.7823, 0.1016], ["O", "2i", 0.2269, 0.4079, 0.5502], ["O", "2i", 0.244, 0.19, 0.8814]], "relaxed_in": "r²SCAN+rVV10", "starting_structure": "a measured one from the Crystallography Open Database"}, "ground_state": {"method": "r²SCAN+rVV10", "program": "dft", "energy_above_hull_meV_per_atom": 193, "magnetic_order": "none"}, "notes_on_the_results": {"notes": ["By Löwdin's projections, O1's p orbital along the axis of Vzz holds 1.84 electrons, and the two across it 1.43 each on average; O2's p orbital along the axis of Vzz holds 1.84 electrons, and the two across it 1.43 each on average. These counts move charge from anions to cations, so they compare only between sites with like neighbours, and to about 0.03 electron. In our tests such counts followed large changes of a gradient, but not always those of about 10%.", "The remaining notes are on the crystal's structure and ground state.", "The crystal's relaxation moved far from the starting structure.", "Its volume ends 10% smaller and its cell's c ends 7% shorter than in the measured structure from which it began. The calculation leaves out thermal and zero-point expansion.", "In our tests on crystals of molecules, so narrow a gap in r²SCAN+rVV10 was typically 25 to 40% narrower than HSE06's, which may itself be too narrow."]}, "run_times": {"this_property": ["r²SCAN+rVV10 single point with electric field gradients (52 atoms, 100 k-points): 35 s on 16 vCPUs (Intel Xeon).", "r²SCAN+rVV10 single point (52 atoms, 100 k-points): 45 s on 16 vCPUs (Intel Xeon).", "Together these used 21 vCPU-minutes."]}}